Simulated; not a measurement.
{"formula": "Cs3LaU2O9", "space_group": "P-3m1", "property": "relaxed structure and formation energy", "method": {"name": "r²SCAN", "program": "dft", "known_error": "On compounds of Pa to Cm in our tests, with or without rVV10, it missed over 50 measured formation enthalpies by 0.07 to 0.08 eV per atom and 147 volumes by 2.2% on average. Its competing phases and elements may have used any of our builds. Put on one zero, their energies agreed within 0.13 meV per atom in nine of ten, but about one magnetic run in fifty ended in another state."}, "notes": ["A learned potential took the relaxation's first steps, and DFT finished it. No distortion of lower symmetry was looked for, except any that an order of spins or orbitals brings, so the crystal may be unstable against one.", "The values with spin–orbit coupling rest on a further run, with no atom moved. All the others leave it out. With Pa to Cm we haven't tested the coupling's effect on the formation energy against measurement, and it can differ much between functionals and between programs.", "The hull is built from a list of measured and predicted phases of these elements, in the same method. Most of those were relaxed by a learned potential and then loosely by DFT, which in a few left the potential's cell as it was.", "In our tests the cohesive energies of Th to Cm missed by up to 1 eV per atom.", "A label such as Cs1 counts that element's sites, in the structure's order.", "The formation energy is relative to bcc Cs, double hcp La, α-U and O₂ molecules.", "Our list of phases has no other structure of this formula, so none was compared.", "Uranium has no stable isotope, so this crystal is radioactive.", "Where empty 5f levels set the gap, that in r²SCAN can be far narrower than a hybrid functional's, and we haven't tested it against measurement.", "With spin–orbit coupling a gap in r²SCAN is usually too narrow, so it needn't be nearer the real one than the gap without."], "structure": {"cell": {"a": 6.305, "c": 7.726}, "sites": [["Cs", "1a", 0, 0, 0], ["Cs", "2d", "1/3", "2/3", 0.3381], ["La", "1b", 0, 0, 0.5], ["U", "2d", "1/3", "2/3", 0.8408], ["O", "3e", 0.5, 0, 0], ["O", "6i", 0.1814, 0.8186, 0.688]], "relaxed_in": "r²SCAN", "before_relaxation": {"source": "a calculated one from the Alexandria database", "space_group": "P-3m1", "cell": {"a": 6.342, "c": 7.77}, "sites": [["Cs", "1a", 0, 0, 0], ["Cs", "2d", "1/3", "2/3", 0.3377], ["La", "1b", 0, 0, 0.5], ["U", "2d", "1/3", "2/3", 0.8405], ["O", "3e", 0.5, 0, 0], ["O", "6i", 0.1812, 0.8188, 0.6874]]}}, "values": {"formation_energy_eV_per_atom": -3.029, "energy_above_hull_meV_per_atom": 60, "cohesive_energy_eV_per_atom": 5.86, "band_gap_eV": 2.05, "gap_is_direct": false, "least_direct_gap_eV": 2.07, "density_g_per_cm3": 7.23, "volume_Å3_per_atom": 17.73, "magnetic_order": "none", "formation_energy_with_spin_orbit_eV_per_atom": -3.061, "band_gap_with_spin_orbit_eV": 1.49, "least_direct_gap_with_spin_orbit_eV": 1.51, "dimensions_of_bonding": 3, "is_polar": false, "nearest_neighbours_Å": {"U–O": 2.04, "La–O": 2.46, "Cs–O": 3.12}, "neighbours": {"Cs1": "12 O (6 at 3.12 and 6 at 3.15 Å) [CsO₁₂ cuboctahedron]", "Cs2": "12 O (6 at 3.16, 3 at 3.17 and 3 at 3.18 Å) [CsO₁₂ cuboctahedron]", "La": "6 O at 2.46 Å [LaO₆ octahedron]", "U": "6 O (3 at 2.04 and 3 at 2.20 Å) [UO₆ octahedron]", "O1": "2 U at 2.20 Å (180° apart) and 4 Cs (2 at 3.15 and 2 at 3.18 Å)", "O2": "1 U at 2.04 Å, 1 La at 2.46 Å and 4 Cs (1 at 3.12, 2 at 3.16 and 1 at 3.17 Å)"}, "shortest_distances_of_other_pairs_Å": {"Cs–U": 3.84, "Cs–La": 3.85}, "lowest_mixture_of_other_formulas": [{"formula": "Cs2UO4", "space_group": "I4/mmm", "share_of_atoms": 0.7, "formation_energy_eV_per_atom": -2.839, "structure_is_from": "the Materials Project"}, {"formula": "La2UO6", "space_group": "Immm", "share_of_atoms": 0.3, "formation_energy_eV_per_atom": -3.674, "structure_is_from": "the Materials Project"}], "energy_above_that_mixture_meV_per_atom": 60}, "notes_on_the_results": {"notes": ["Through its 6 O, La shares corners with 6 U. Through its 6 O, U shares corners with 3 La and 3 U (U–O–U 180°). That count leaves out Cs.", "No moments survive from a start with parallel spins.", "The band gap is indirect, from Γ to A. The least direct gap lies at Γ."]}, "run_times": {"relaxation_and_ground_state": ["The learned potential PET-OMat, first guess at the structure, which DFT may not use (15 atoms): 11 s on 4 vCPUs (AMD EPYC).", "r²SCAN single point, 3 runs (15 atoms): from 11 s (36 k-points) to 19 s (36 k-points, spin-polarised) on 4 vCPUs (Intel Xeon), summing to 48 s.", "r²SCAN relaxation (15 atoms, 36 k-points, 7 steps): 73 s on 4 vCPUs (Intel Xeon).", "r²SCAN single point with band energies, 2 runs (15 atoms, 36 k-points): 8 s (bands at 64 k-points) and 11 s (bands at 55 k-points) on 16 vCPUs (Intel Xeon).", "r²SCAN+SOC single point with band energies, 2 runs (15 atoms, 36 k-points): 11 s (bands at 9 k-points) and 17 s (with a search for the band edges over many further k-points) on 16 vCPUs (Intel Xeon).", "Together these used 21 vCPU-minutes."]}}